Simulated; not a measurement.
{"formula": "YTeSe", "space_group": "Immm", "property": "electric field gradients and quadrupole couplings", "method": {"name": "r²SCAN+rVV10", "program": "dft", "known_error": "In our tests on 74 crystals, 83 quadrupole couplings of various elements lay typically 10% from the measured ones, and within 25% four times in five, though small ones can be far off."}, "notes": ["The gradients are for atoms at rest. Vzz is the tensor's principal value of largest size.", "Spin–orbit coupling is left out, which can move the gradients at and beside Te. In our tests it moved some heavy elements' by next to nothing, and Bi's in Bi₂Se₃ by over half."], "caution": "Some of these results are doubtful; see the notes after them.", "values": {"sites": {"Y": {"Vzz_1e21_V_per_m2": -1.36, "asymmetry": 0.26}, "Te": {"Vzz_1e21_V_per_m2": 65.7, "asymmetry": 0.24}, "Se": {"Vzz_1e21_V_per_m2": -4.03, "asymmetry": 0.7, "Vzz_axis": "along a"}}}, "structure": {"cell": {"a": 4.15, "b": 5.757, "c": 13.859}, "sites": [["Y", "4i", 0, 0, 0.3452], ["Te", "4g", 0, 0.2475, 0], ["Se", "4j", 0.5, 0, 0.2109]], "relaxed_in": "r²SCAN+rVV10", "starting_structure": "a calculated one from the Alexandria database"}, "ground_state": {"method": "r²SCAN+rVV10", "program": "dft", "energy_above_hull_meV_per_atom": 28, "magnetic_order": "none"}, "notes_on_the_results": {"notes": ["At Se, a coarser mesh of k-points changes the gradient by 16%.", "By Löwdin's projections, Se's p orbital along the axis of Vzz holds 1.59 electrons, and the two across it 1.58 each on average. These counts move charge from anions to cations, so they compare only between sites with like neighbours, and to about 0.03 electron. In our tests an imbalance of under 0.2 electron followed the gradient poorly.", "At Y and Te, a coarser mesh of k-points may change the gradient by up to a quarter, or by 0.04 × 10²¹ V/m² where it is small."]}, "run_times": {"this_property": ["r²SCAN+rVV10 single point with electric field gradients, 2 runs (6 atoms): 11 s (1,125 k-points) and 19 s (2,560 k-points) on 16 vCPUs (AMD EPYC).", "r²SCAN+rVV10 single point (6 atoms, 560 k-points): 30 s on 4 vCPUs (AMD EPYC).", "Together these used 10 vCPU-minutes."]}}